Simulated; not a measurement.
{"formula": "Cu2GaSeS2", "space_group": "Cc", "property": "relaxed structure and formation energy", "method": {"name": "r²SCAN", "program": "dft", "known_error": "On compounds other than oxides and halides in our tests, it missed measured formation enthalpies by 0.06 eV per atom and volumes by 1.6% on average. Its competing phases and elements may have used one too. Put on one zero, their energies agreed within 0.13 meV per atom in nine of ten, but about one magnetic run in fifty ended in another state."}, "notes": ["A learned potential took the relaxation's first steps, and DFT finished it. No distortion of lower symmetry was looked for, except any that an order of spins or orbitals brings, so the crystal may be unstable against one.", "The hull is built from a list of measured and predicted phases of these elements, in the same method. Most of those were relaxed by a learned potential and then loosely by DFT, which in a few left the potential's cell as it was.", "In our tests the cohesive energies of 22 transition metals missed by 0.4 eV per atom on average, and a compound carries its elements' errors in proportion.", "The states at the Fermi level are averaged over about 0.1 eV.", "A label such as Cu1 counts that element's sites, in the structure's order.", "The formation energy is relative to fcc Cu, α-Ga, trigonal Se and orthorhombic S₈."], "values": {"formation_energy_eV_per_atom": -0.538, "energy_above_hull_meV_per_atom": 6, "cohesive_energy_eV_per_atom": 3.72, "band_gap_eV": 0.0, "states_at_fermi_level_per_eV_per_atom": 0.49, "unenhanced_sommerfeld_coefficient_mJ_per_K2_per_mol_of_atoms": 1.14, "density_g_per_cm3": 4.91, "volume_Å3_per_atom": 19.16, "magnetic_order": "none", "dimensions_of_bonding": 3, "is_polar": true, "nearest_neighbours_Å": {"Cu–S": 2.24, "Ga–S": 2.28, "Cu–Se": 2.37}, "neighbours": {"Cu1": "2 S at 2.24 and 2.30 Å and 2 Se at 2.37 Å [CuS₂Se₂ tetrahedron, angles 106 to 114°]", "Cu2": "3 S (1 at 2.26, 1 at 2.27 and 1 at 2.30 Å) and 1 Se at 2.39 Å [CuS₃Se tetrahedron, angles 105 to 114°]", "Ga": "3 S (1 at 2.28 and 2 at 2.33 Å) and 1 Se at 2.39 Å [GaS₃Se tetrahedron]", "Se": "3 Cu (2 at 2.37 and 1 at 2.39 Å) and 1 Ga at 2.39 Å", "S1": "2 Cu at 2.30 Å and 2 Ga at 2.33 Å", "S2": "3 Cu (1 at 2.24, 1 at 2.26 and 1 at 2.27 Å) and 1 Ga at 2.28 Å"}, "shortest_distances_of_other_pairs_Å": {"Cu–Ga": 3.62, "Cu–Cu": 3.64, "Ga–Ga": 3.78}, "lowest_mixture_of_other_formulas": [{"formula": "Cu2GaS3", "space_group": "Cc", "share_of_atoms": 0.5, "formation_energy_eV_per_atom": -0.585, "structure_is_from": "Alexandria"}, {"formula": "Cu2GaSe2S", "space_group": "Cc", "share_of_atoms": 0.5, "formation_energy_eV_per_atom": -0.504, "structure_is_from": "OQMD"}], "energy_above_that_mixture_meV_per_atom": 6}, "structure": {"cell": {"a": 6.57, "b": 11.402, "c": 6.488, "beta": 108.93}, "sites": [["Cu", "4a", 0, 0.0922, 0], ["Cu", "4a", 0.0041, 0.2573, 0.4819], ["Ga", "4a", 0.4955, 0.0851, 0.4945], ["Se", "4a", 0.3804, 0.4152, 0.1148], ["S", "4a", 0.3701, 0.0838, 0.1151], ["S", "4a", 0.3689, 0.2482, 0.6147]], "relaxed_in": "r²SCAN", "before_relaxation": {"source": "a calculated one from the Open Quantum Materials Database", "space_group": "Cc", "cell": {"a": 6.632, "b": 11.482, "c": 6.541, "beta": 108.99}, "sites": [["Cu", "4a", 0, 0.092, 0], ["Cu", "4a", 0.0046, 0.2577, 0.4829], ["Ga", "4a", 0.4935, 0.0857, 0.4951], ["Se", "4a", 0.3797, 0.4151, 0.1147], ["S", "4a", 0.3682, 0.0841, 0.1151], ["S", "4a", 0.3682, 0.2492, 0.6159]]}}, "notes_on_the_results": {"notes": ["Through its 2 Se and 2 S, Cu1 shares corners with 7 Cu (Cu–S/Se–Cu 108 to 114°) and 5 Ga. Through its 1 Se and 3 S, Cu2 shares corners with 7 Cu (Cu–S/Se–Cu 108 to 114°) and 5 Ga. Through its 1 Se and 3 S, Ga shares corners with 10 Cu and 2 Ga (Ga–S–Ga 109°).", "Another structure of this formula, one from OQMD in space group Cc too but with its atoms arranged differently, lies 5 meV per atom below the crystal. That structure has a formation energy of −0.543 eV per atom and 19.2 Å³ per atom, and is listed with 12 atoms in its primitive cell. On its own mesh of k-points, that structure's gap is zero in r²SCAN.", "No lower state came from starting with parallel or opposed spins."]}, "run_times": {"relaxation_and_ground_state": ["The learned potential PET-MAD, first guess at the structure, which DFT may not use (12 atoms): 12 s on 4 vCPUs (AMD EPYC).", "r²SCAN single point, 3 runs (12 atoms): from 22 s (135 k-points, light settings) to 30 s (160 k-points, light settings) on 4 vCPUs (AMD EPYC), summing to 78 s.", "r²SCAN single point, 9 runs: from 15 s (12 atoms, 135 k-points, spin-polarised, light settings) to 35 s (24 atoms, 80 k-points, spin-polarised, light settings) on 16 vCPUs (AMD EPYC), summing to 3.4 min.", "r²SCAN relaxation (12 atoms, 192 k-points, 4 steps): 26 s on 16 vCPUs (AMD EPYC).", "r²SCAN single point with band energies (12 atoms, 6×6×6 k-mesh, bands at 282 k-points): 30 s on 16 vCPUs (AMD EPYC).", "Together these used 76 vCPU-minutes."]}}